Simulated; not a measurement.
{"formula": "Rh8SbTe2", "space_group": "Immm", "property": "Bader charges", "method": {"name": "r²SCAN, with Bader's analysis of the density", "program": "our DFT code", "known_error": "In our tests on over 100 crystals, our DFT code's and VASP's mean charges of an element differed by 0.01 e in the median, and by about 0.3 e at most, in perchlorates, where our DFT code's match a calculation with all the electrons."}, "notes": ["Sites are numbered by element in the order of the structure's list, and are given only where an element's atoms differ by 0.05 e or more.", "A Bader charge is not an oxidation state: in a salt it's usually smaller, and in an alloy it also counts how the atoms share the space.", "Our own script averages the atoms' charges, and gives any maximum of the density on a bond between two like atoms of a non-metal or metalloid to those atoms.", "Electrons between the atoms, as in an electride, count as an atom's unless the density has a maximum there.", "The values leave out spin–orbit coupling."], "structure": {"cell": {"a": 3.916, "b": 7.397, "c": 12.232}, "sites": [["Rh", "4g", 0, 0.2583, 0], ["Rh", "4i", 0, 0, 0.1596], ["Rh", "8l", 0, 0.2424, 0.3297], ["Sb", "2b", 0, 0.5, 0.5], ["Te", "4j", 0.5, 0, 0.3423]], "relaxed_in": "r²SCAN", "starting_structure": "a calculated one from the Alexandria database"}, "values": {"mean_charges_e": {"Rh": -0.18, "Sb": 0.74, "Te": 0.35}, "charges_of_unlike_sites_e": {"Rh1": -0.22, "Rh2": -0.16, "Rh3": -0.17}, "mean_basin_volumes_Å3": {"Rh": 15.6, "Sb": 15.5, "Te": 18.5}}, "ground_state": {"method": "r²SCAN", "program": "our DFT code", "energy_above_hull_meV_per_atom": 92, "magnetic_order": "none"}, "run_times": {"this_property": ["Our DFT code, r²SCAN single point with Bader charges (11 atoms, 480 k-points): 27 s on 4 vCPUs (AMD EPYC)."]}}